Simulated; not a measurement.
{"formula": "K3Tl5Br8", "space_group": "R-3m", "property": "phonon spectrum", "method": {"name": "harmonic phonons by finite displacements in r²SCAN+rVV10", "program": "The DFT code for the forces and phonopy 4.13 for the interpolation, with our own scripts for the force constants and sums", "known_error": "In our tests of r²SCAN on insulators without moments, the highest optical frequency at Γ, without any longitudinal shift, was typically 1.3% from the measured one (91 crystals) and the entropy at 298 K 1.2% (62), with nine in ten within about 6 and 4%, but one soft polar mode was 30% too low."}, "notes": ["The force constants are from frozen waves at 4 distinct wavevectors, on a superlattice that is at least 18 Å across.", "The LO–TO splitting is from Born charges and ε∞ found by perturbation theory with r²SCAN.", "The optical frequencies at Γ are without the shift of the longitudinal modes.", "The sums over the modes are given whether or not the crystal survives to each temperature, and leave out anharmonicity and thermal expansion.", "An instability between the calculated wavevectors could be missed, as could a weak one to a uniform strain.", "The Debye temperature is that of a Debye spectrum with the same mean frequency, and can lie far from the usual one, which rests on the sound waves.", "The dispersion's lines are in the reciprocal axes of the conventional cell, and run from Γ up to the wave that doubles the primitive cell. A point with * is interpolated, which is least sure for the lowest branches, and can make a real mode imaginary. At ζ = 0 the longitudinal modes have their shift for that direction.", "Wavevectors q are in the reciprocal axes of the conventional cell.", "The vibrations are calculated without spin–orbit coupling, which can shift them with such heavy atoms.", "The remaining notes are on the crystal's structure and ground state.", "Without spin–orbit coupling, the gap in r²SCAN+rVV10 of a halide of Tl or Pb is typically about 10% too narrow.", "With spin–orbit coupling a gap in r²SCAN+rVV10 is usually too narrow, so it needn't be nearer the real one than the gap without."], "values": {"has_imaginary_modes": false, "highest_frequency_cm-1": 152, "optical_frequencies_at_gamma_cm-1": [17, 17, 18, 21, 21, 21, 36, 37, 37, 40, 40, 40, 47, 47, 47, 48, 48, 63, 63, 63, 75, 75, 75, 77, 77, 77, 77, 77, 78, 80, 82, 82, 96, 96, 98, 103, 120, 120, 121, 122, 122, 127, 129, 129, 136], "highest_longitudinal_frequency_at_gamma_cm-1": 152, "frequencies_at_zone_boundary_cm-1": {"q = (0, 1/2, 1)": [13, 14, 16, 16, 20, 26, 27, 27, 27, 30, 33, 34, 41, 41, 47, 48, 50, 59, 60, 61, 62, 63, 64, 65, 66, 68, 70, 77, 77, 77, 82, 83, 86, 93, 93, 94, 94, 98, 99, 120, 122, 124, 124, 125, 127, 128, 130, 133], "q = (0, 0, 3/2)": [27, 27, 31, 31, 31, 35, 35, 37, 37, 38, 39, 41, 42, 43, 43, 50, 50, 52, 66, 66, 66, 66, 67, 67, 69, 69, 70, 72, 72, 73, 73, 75, 75, 75, 81, 81, 86, 94, 111, 122, 122, 122, 125, 125, 132, 132, 138, 152], "q = (1/2, 0, 1/2)": [28, 29, 29, 32, 34, 35, 36, 36, 36, 37, 38, 39, 39, 40, 43, 51, 59, 60, 60, 62, 67, 67, 68, 68, 70, 70, 70, 71, 71, 72, 73, 75, 75, 75, 81, 84, 85, 97, 102, 122, 124, 125, 127, 127, 128, 134, 138, 145]}, "dispersion_cm-1": {"(ζ, 0, 0)": {"ζ = 0": [0, 0, 0, 17, 17, 17, 21, 21, 21, 36, 37, 37, 40, 40, 40, 47, 47, 47, 48, 51, 63, 63, 73, 75, 75, 77, 77, 77, 77, 77, 78, 80, 83, 83, 85, 96, 96, 98, 103, 120, 121, 121, 122, 127, 128, 129, 136, 147], "ζ = 3/4*": [14, 22, 24, 28, 30, 33, 35, 35, 35, 35, 36, 38, 39, 39, 48, 50, 53, 55, 58, 62, 64, 66, 67, 67, 68, 69, 70, 71, 74, 75, 76, 76, 78, 80, 87, 87, 90, 99, 103, 122, 123, 123, 124, 126, 129, 133, 137, 145], "ζ = 3/2": [13, 14, 16, 16, 20, 26, 27, 27, 27, 30, 33, 34, 41, 41, 47, 48, 50, 59, 60, 61, 62, 63, 64, 65, 66, 68, 70, 77, 77, 77, 82, 83, 86, 93, 93, 94, 94, 98, 99, 120, 122, 124, 124, 125, 127, 128, 130, 133]}, "(ζ, ζ, 0)": {"ζ = 0": [0, 0, 0, 17, 17, 17, 21, 21, 21, 36, 37, 37, 40, 40, 40, 47, 47, 47, 48, 51, 63, 63, 73, 75, 75, 77, 77, 77, 77, 77, 78, 80, 83, 83, 85, 96, 96, 98, 103, 120, 121, 121, 122, 127, 128, 129, 136, 147], "ζ = 1/3*": [18, 22, 25, 26, 28, 29, 29, 32, 34, 34, 35, 37, 40, 42, 49, 53, 54, 58, 59, 60, 61, 64, 65, 67, 69, 70, 71, 72, 72, 73, 77, 82, 84, 85, 86, 88, 92, 97, 100, 121, 123, 125, 125, 127, 128, 133, 133, 138], "ζ = 1/2": [13, 14, 16, 16, 20, 26, 27, 27, 27, 30, 33, 34, 41, 41, 47, 48, 50, 59, 60, 61, 62, 63, 64, 65, 66, 68, 70, 77, 77, 77, 82, 83, 86, 93, 93, 94, 94, 98, 99, 120, 122, 124, 124, 125, 127, 128, 130, 133]}, "(0, 0, ζ)": {"ζ = 0": [0, 0, 0, 17, 17, 18, 21, 21, 21, 36, 37, 37, 40, 40, 41, 47, 47, 47, 48, 48, 63, 63, 69, 75, 75, 77, 77, 77, 77, 77, 78, 79, 83, 83, 93, 96, 96, 98, 103, 120, 120, 121, 122, 122, 129, 129, 136, 152], "ζ = 3/4*": [18, 18, 23, 25, 25, 26, 29, 30, 30, 38, 38, 39, 39, 39, 42, 49, 49, 49, 55, 55, 67, 67, 71, 72, 72, 72, 73, 73, 74, 74, 75, 78, 81, 81, 82, 90, 90, 99, 107, 121, 121, 122, 123, 123, 131, 131, 137, 152], "ζ = 3/2": [27, 27, 31, 31, 31, 35, 35, 37, 37, 38, 39, 41, 42, 43, 43, 50, 50, 52, 66, 66, 66, 66, 67, 67, 69, 69, 70, 72, 72, 73, 73, 75, 75, 75, 81, 81, 86, 94, 111, 122, 122, 122, 125, 125, 132, 132, 138, 152]}}, "density_of_states": {"bin_width_cm-1": 10, "percent_of_modes": [0, 3, 10, 14, 6, 7, 12, 15, 8, 5, 2, 0, 13, 5, 1, 0]}, "mean_frequency_cm-1": 70, "mean_frequency_by_element_cm-1": {"K": 114, "Tl": 42, "Br": 72}, "debye_temperature_of_the_mean_frequency_K": 135, "widest_gap_cm-1": 9, "branch_groups": [{"branches": 39, "range_cm-1": [0, 111], "kinetic_energy_percent": {"Br": 57, "Tl": 38}}, {"branches": 9, "range_cm-1": [120, 152], "kinetic_energy_percent": {"K": 79, "Br": 20}}], "zero_point_energy_meV_per_atom": 13.1, "vibrational_free_energy_meV_per_atom": {"50 K": 10, "100 K": -2, "200 K": -42, "298 K": -94, "600 K": -298, "1000 K": -628}, "vibrational_entropy_J_per_K_mol_atoms": {"50 K": 15.3, "100 K": 29.4, "200 K": 45.8, "298 K": 55.6, "600 K": 72.9, "1000 K": 85.6}, "isochoric_heat_capacity_J_per_K_mol_atoms": {"50 K": 17.6, "100 K": 22.6, "200 K": 24.3, "298 K": 24.6, "600 K": 24.9, "1000 K": 24.9}, "isochoric_specific_heat_at_298_K_J_per_g_K": 0.222, "mean_on_site_force_constant_N_per_m": {"K": 32, "Tl": 25, "Br": 28}, "rms_displacement_along_one_axis_at_298_K_Å": {"K": 0.179, "Tl": 0.189, "Br": 0.188}, "rms_displacement_along_one_axis_at_0_K_Å": {"K": 0.068, "Tl": 0.049, "Br": 0.06}, "rms_displacement_by_axis_at_298_K_Å": {"K": {"c": 0.183, "perpendicular to c": 0.177}, "Tl": {"c": 0.185, "perpendicular to c": 0.191}, "Br": {"c": 0.187, "perpendicular to c": 0.188}}}, "structure": {"cell": {"a": 9.285, "c": 22.937}, "sites": [["K", "9d", 0.5, 0, 0.5], ["Tl", "3a", 0, 0, 0], ["Tl", "3b", 0, 0, 0.5], ["Tl", "9e", 0.5, 0, 0], ["Br", "6c", 0, 0, 0.2478], ["Br", "18h", 0.165, 0.835, 0.085]], "relaxed_in": "r²SCAN+rVV10", "starting_structure": "a calculated one from the Alexandria database"}, "ground_state": {"method": "r²SCAN+rVV10", "program": "dft", "energy_above_hull_meV_per_atom": 23, "magnetic_order": "none"}, "notes_on_the_results": {"notes": ["The zone's boundary is listed only where a wave doubles the cell. The softest mode there has 64% of its kinetic energy on Tl and 34% on Br. Tl moves furthest."]}, "run_times": {"this_property": ["r²SCAN+rVV10 single point (16 atoms, 32 k-points): 15 s on 4 vCPUs (AMD EPYC).", "r²SCAN+rVV10 single point, 53 runs: from 11 s (16 atoms, 32 k-points) to 56 s (32 atoms, 16 k-points) on 16 vCPUs (Intel Xeon), summing to 24 min.", "r²SCAN DFPT permittivity and Born charges with their ground state (16 atoms, 3×3×3 k-mesh, further k-points of its own for the field's response): 50 s on 16 vCPUs (Intel Xeon).", "phonopy, phonon spectrum and thermal properties from given force constants (16 atoms): 3 s on 4 vCPUs (AMD EPYC).", "phonopy, phonon density of states from given force constants (16 atoms): 2 s on 4 vCPUs (AMD EPYC).", "phonopy, phonon dispersion from given force constants (16 atoms): 2 s on 4 vCPUs (AMD EPYC).", "Together these used 6.6 vCPU-hours."]}}